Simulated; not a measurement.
{"formula": "La3Bi2S", "space_group": "P-3m1", "property": "Bader charges", "method": {"name": "r²SCAN+rVV10, with Bader's analysis of the density", "program": "our DFT code", "known_error": "In our tests on over 100 crystals, our DFT code's and VASP's mean charges of an element differed by 0.01 e in the median, and by about 0.3 e at most, in perchlorates, where our DFT code's match a calculation with all the electrons."}, "notes": ["A Bader charge is not an oxidation state: in a salt it's usually smaller, and in an alloy it also counts how the atoms share the space.", "Our own script averages the atoms' charges, and gives any maximum of the density on a bond between two like atoms of a non-metal or metalloid to those atoms.", "Electrons between the atoms, as in an electride, count as an atom's unless the density has a maximum there.", "The values leave out spin–orbit coupling."], "values": {"mean_charges_e": {"La": 1.55, "Bi": -1.56, "S": -1.53}, "mean_basin_volumes_Å3": {"La": 24.5, "Bi": 45.0, "S": 30.9}}, "structure": {"cell": {"a": 4.51, "c": 11.025}, "sites": [["La", "1a", 0, 0, 0], ["La", "2d", "1/3", "2/3", 0.3565], ["Bi", "2d", "1/3", "2/3", 0.8209], ["S", "1b", 0, 0, 0.5]], "relaxed_in": "r²SCAN+rVV10", "starting_structure": "a calculated one from the Open Quantum Materials Database"}, "ground_state": {"method": "r²SCAN+rVV10", "program": "our DFT code", "energy_above_hull_meV_per_atom": 55, "magnetic_order": "none"}, "run_times": {"this_property": ["Our DFT code, r²SCAN+rVV10 single point with Bader charges (6 atoms, 605 k-points): 20 s on 4 vCPUs (AMD EPYC)."]}}